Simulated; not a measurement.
{"formula": "Tl3Pm2ErTe6", "space_group": "C2/m", "property": "orbital make-up of the electronic states", "method": {"name": "r²SCAN+rVV10, with Löwdin's projections of the states", "program": "our DFT code", "known_error": "In our tests on 61 crystals, our DFT code and VASP agreed within 0.05 eV on a centre and 1 point on a share nine times in ten, but another choice of orbitals often changes a share by 10 to 60% of itself, and typically moves a centre by 0.1 eV, or by 0.3 for an early metal's d and 0.7 for a metal's p."}, "notes": ["Our DFT code projects the states on free atoms' orbitals, made orthogonal by Löwdin's method, and our own script averages over energy, so counts and shares are approximate.", "A shell's centre is the mean energy of the middle 80% of its filled states, over all its element's atoms, and its marks are the means around their 10% and 90% points. Its count includes its share of the bonds, so a formally empty shell has one too.", "Energies are from the valence-band top, and states are counted down to −17 eV. A shell may have gaps between its marks, so its centre is a mean and needn't be a level. Weight in a distant band can pull a mark far out, and the centre too.", "The shares of the highest filled and the lowest empty state are means over any states that are degenerate with them. Those within 0.3 eV can differ, since a flatter band nearby can outweigh that state.", "The rest of the states lies in shells that aren't named, such as most elements' outer s, or in no orbital, as between the atoms. Most metals' empty p shells aren't projected on, so their neighbours' counts and shares take in part of that weight.", "The d shells of Pm and Er are wide enough to take in part of the neighbours' states, so their weight in the filled states can be too high.", "These states are calculated without spin–orbit coupling, which would split Te 5p and Tl 6p.", "The remaining notes are on the crystal's structure and ground state.", "Pm and Er are calculated as trivalent, with their 4f electrons held in the core, so those moments and levels are left out. Their PAW files are pslibrary's, regenerated with an added f projector that was set by agreement with VASP.", "Without spin–orbit coupling, a narrow gap in r²SCAN+rVV10 of a compound of Sb, Te, Hg or Tl can be too wide as well as too narrow.", "With spin–orbit coupling a gap in r²SCAN+rVV10 is usually too narrow, so it needn't be nearer the real one than the gap without.", "The ground state's values with spin–orbit coupling are our DFT code's without it, plus the changes that VASP finds in r²SCAN, since our DFT code can't add it with our PAW files that hold 4f electrons in the core."], "caution": "The crystal's structure or ground state is in some doubt; see the notes after the results.", "values": {"filled_shells": {"Tl 6s": {"electrons_per_atom": 1.9, "centre_eV": -5.39, "lower_mark_eV": -6.5, "upper_mark_eV": -1.7}, "Tl 6p": {"electrons_per_atom": 1.0, "centre_eV": null, "lower_mark_eV": null, "upper_mark_eV": -2.1}, "Pm 5d": {"electrons_per_atom": 1.9, "centre_eV": null, "lower_mark_eV": null, "upper_mark_eV": -1.8}, "Er 5d": {"electrons_per_atom": 1.9, "centre_eV": null, "lower_mark_eV": null, "upper_mark_eV": -1.8}, "Te 5s": {"electrons_per_atom": 1.7, "centre_eV": -11.2, "lower_mark_eV": -11.9, "upper_mark_eV": -10.0}, "Te 5p": {"electrons_per_atom": 4.5, "centre_eV": -2.67, "lower_mark_eV": -4.5, "upper_mark_eV": -1.5}}, "shares_within_0.3_eV_of_the_valence_band_top_percent": {"Te 5p": 72, "Tl 6s": 22, "Tl 6p": 2, "Pm 5d": 1, "Te 5s": 1, "Er 5d": 1, "the rest": 1}, "shares_within_0.3_eV_of_the_conduction_band_bottom_percent": {"Pm 5d": 61, "Er 5d": 19, "Te 5p": 9, "Tl 6p": 2, "Te 5s": 1, "the rest": 9}, "shares_of_the_highest_filled_state_percent": {"Te 5p": 75, "Tl 6s": 23, "Te 5s": 1, "the rest": 1}, "shares_of_the_lowest_empty_state_percent": {"Pm 5d": 59, "Er 5d": 21, "Te 5p": 9, "Te 5s": 1, "the rest": 10}}, "structure": {"cell": {"a": 7.723, "b": 13.374, "c": 8.481, "beta": 107.66}, "sites": [["Tl", "2a", 0, 0, 0], ["Tl", "4g", 0, 0.3304, 0], ["Pm", "4h", 0, 0.1662, 0.5], ["Er", "2d", 0, 0.5, 0.5], ["Te", "4i", 0.2487, 0, 0.7207], ["Te", "8j", 0.235, 0.3375, 0.7179]], "relaxed_in": "r²SCAN+rVV10", "starting_structure": "a calculated one from the Alexandria database"}, "ground_state": {"method": "r²SCAN+rVV10", "program": "our DFT code", "energy_above_hull_meV_per_atom": 2, "magnetic_order_without_4f_moments": "none"}, "notes_on_the_results": {"notes": ["Part of Tl 6p lies far down, among the s bands, which pull its lower mark down to −11.3 eV, and can pull its centre too, which comes out at −4.65 eV, so neither is given as a value.", "Part of Pm 5d lies far down, among the s bands, which pull its lower mark down to −9.2 eV, and can pull its centre too, which comes out at −3.19 eV, so neither is given as a value.", "Part of Er 5d lies far down, among the s bands, which pull its lower mark down to −9.9 eV, and can pull its centre too, which comes out at −3.32 eV, so neither is given as a value.", "The remaining notes are on the crystal's structure and ground state.", "The ground state's band edges weren't searched for again with spin–orbit coupling, so its gap with that may be too wide."]}, "run_times": {"this_property": ["Our DFT code, r²SCAN+rVV10 single point with density of states (12 atoms, 100 k-points, 567-point k-mesh for the density of states): 30 s on 16 vCPUs (AMD EPYC)."]}}